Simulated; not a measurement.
{"formula": "C16H13BrFN3O2S", "space_group": "P-1", "property": "relaxed structure and formation energy", "method": {"name": "r²SCAN+rVV10", "program": "dft", "known_error": "On molecular and organic crystals with hydrogen in our tests, none with a Hubbard U, it put 14 formation energies 0.1 eV per atom below their measured enthalpies, and made volumes 5% too small, on average. Its competing phases and elements may have used any of our builds. Put on one zero, their energies agreed within 0.13 meV per atom in nine of ten, but about one magnetic run in fifty ended in another state."}, "notes": ["The hull is built from a list of measured and predicted phases of these elements, in the same method. Most of those were relaxed by a learned potential and then loosely by DFT, which in a few left the potential's cell as it was.", "The formation energy leaves out zero-point energy, which matters with so much hydrogen.", "The cohesive energy is relative to free atoms, and not to free molecules.", "An organic compound can lie far above the hull and still keep, since its bonds change only over high barriers.", "The groups are judged by their atoms' distances, and leave out bonds to metals.", "A label such as C1 counts that element's sites, in the structure's order.", "Our list of phases has no other structure of this formula, so none was compared.", "In a crystal of molecules, the gap in r²SCAN+rVV10 was typically 35 to 45% narrower than by G₀W₀ in our tests."], "structure": {"cell": {"a": 7.508, "b": 8.956, "c": 13.448, "alpha": 104.37, "beta": 89.67, "gamma": 113.17}, "sites": [["C", "2i", 0.0038, 0.3109, 0.2435], ["C", "2i", 0.0345, 0.5992, 0.2789], ["C", "2i", 0.0459, 0.4318, 0.8205], ["C", "2i", 0.0617, 0.472, 0.3116], ["C", "2i", 0.0783, 0.722, 0.8556], ["C", "2i", 0.1005, 0.5923, 0.8854], ["C", "2i", 0.151, 0.5131, 0.4152], ["C", "2i", 0.3323, 0.2115, 0.515], ["C", "2i", 0.3464, 0.3783, 0.5812], ["C", "2i", 0.3975, 0.4493, 0.1071], ["C", "2i", 0.4329, 0.3424, 0.1557], ["C", "2i", 0.4336, 0.4338, 0.6878], ["C", "2i", 0.4478, 0.6156, 0.161], ["C", "2i", 0.4708, 0.3238, 0.7361], ["C", "2i", 0.4775, 0.0486, 0.7347], ["C", "2i", 0.4832, 0.6013, 0.7441], ["H", "2i", 0.0246, 0.213, 0.2695], ["H", "2i", 0.0755, 0.7227, 0.3325], ["H", "2i", 0.0685, 0.3353, 0.8471], ["H", "2i", 0.1234, 0.8451, 0.9099], ["H", "2i", 0.1756, 0.6361, 0.4666], ["H", "2i", 0.2254, 0.1663, 0.4481], ["H", "2i", 0.3307, 0.4042, 0.0283], ["H", "2i", 0.3672, 0.8955, 0.2397], ["H", "2i", 0.3946, 0.0303, 0.801], ["H", "2i", 0.4193, 0.6975, 0.1224], ["H", "2i", 0.4741, 0.2175, 0.491], ["H", "2i", 0.4413, 0.9269, 0.6794], ["H", "2i", 0.4538, 0.6833, 0.706], ["O", "2i", 0.0717, 0.0524, 0.6243], ["O", "2i", 0.2699, 0.9078, 0.5312], ["N", "2i", 0.2039, 0.41, 0.4463], ["N", "2i", 0.2852, 0.4746, 0.5472], ["N", "2i", 0.434, 0.1569, 0.6825], ["S", "2i", 0.2545, 0.0612, 0.5861], ["Br", "2i", 0.3615, 0.1133, 0.0814], ["F", "2i", 0.1813, 0.6253, 0.9821]], "relaxed_in": "r²SCAN+rVV10", "before_relaxation": {"source": "a measured one from the Crystallography Open Database", "space_group": "P-1", "cell": {"a": 7.9, "b": 9.007, "c": 13.506, "alpha": 104.18, "beta": 90.98, "gamma": 113.47}, "sites": [["C", "2i", 0.0109, 0.3138, 0.2493], ["C", "2i", 0.0335, 0.5944, 0.2835], ["C", "2i", 0.0496, 0.4403, 0.8152], ["C", "2i", 0.0657, 0.4726, 0.316], ["C", "2i", 0.074, 0.7212, 0.8493], ["C", "2i", 0.1004, 0.5974, 0.8781], ["C", "2i", 0.1595, 0.5158, 0.42], ["C", "2i", 0.3201, 0.2111, 0.5194], ["C", "2i", 0.347, 0.382, 0.585], ["C", "2i", 0.3879, 0.4432, 0.1059], ["C", "2i", 0.4243, 0.3378, 0.1528], ["C", "2i", 0.4377, 0.4379, 0.6919], ["C", "2i", 0.4409, 0.6086, 0.159], ["C", "2i", 0.4739, 0.3291, 0.7392], ["C", "2i", 0.485, 0.0539, 0.7319], ["C", "2i", 0.4894, 0.6042, 0.7476], ["H", "2i", 0.0309, 0.2307, 0.2704], ["H", "2i", 0.0682, 0.7009, 0.3287], ["H", "2i", 0.07, 0.3584, 0.8377], ["H", "2i", 0.1123, 0.8278, 0.8948], ["H", "2i", 0.1818, 0.6194, 0.4656], ["H", "2i", 0.2248, 0.1743, 0.4616], ["H", "2i", 0.328, 0.4027, 0.0388], ["H", "2i", 0.3833, 0.8933, 0.2465], ["H", "2i", 0.4202, 0.0378, 0.7906], ["H", "2i", 0.4196, 0.6806, 0.1266], ["H", "2i", 0.4351, 0.2173, 0.4925], ["H", "2i", 0.4531, 0.9469, 0.6827], ["H", "2i", 0.4654, 0.6771, 0.7172], ["O", "2i", 0.0862, 0.0604, 0.632], ["O", "2i", 0.2609, 0.9128, 0.5372], ["N", "2i", 0.2109, 0.4153, 0.4495], ["N", "2i", 0.2961, 0.4817, 0.5521], ["N", "2i", 0.4317, 0.1609, 0.6849], ["S", "2i", 0.2543, 0.0664, 0.5924], ["Br", "2i", 0.3504, 0.1099, 0.0798], ["F", "2i", 0.183, 0.6328, 0.9757]]}}, "values": {"formation_energy_eV_per_atom": -0.108, "energy_above_hull_meV_per_atom": 343, "cohesive_energy_eV_per_atom": 4.95, "band_gap_eV": 2.24, "gap_is_direct": false, "least_direct_gap_eV": 2.3, "density_g_per_cm3": 1.7, "volume_Å3_per_atom": 10.82, "magnetic_order": "none", "covalent_groups_of_non_metals_per_formula_unit": {"C16H13BrFN3O2S": 1}, "dimensions_of_bonding": 0, "is_polar": false, "nearest_neighbours_Å": {"C–H": 1.08, "C–N": 1.29, "C–F": 1.35, "C–C": 1.37, "O–S": 1.44, "C–Br": 1.9}, "neighbours": {"C1, C2, C3, C5, C10, C13 and C16": "1 H at 1.08 to 1.09 Å and 2 C at 1.37 to 1.40 Å (C–C–C 118 to 121°)", "C4 and C12": "3 C at 1.40 to 1.46 Å", "C6": "1 F at 1.35 Å and 2 C at 1.38 and 1.39 Å", "C7": "1 H at 1.09 Å, 1 N at 1.29 Å and 1 C at 1.45 Å (N–C–C 122°)", "C8": "2 H at 1.09 Å (111° apart), 1 C at 1.50 Å and 1 S at 1.76 Å (C–C–S 110°)", "C9 and C14": "1 N at 1.29 to 1.40 Å and 2 C at 1.40 to 1.50 Å", "C11": "2 C at 1.37 and 1.39 Å (121° apart) and 1 Br at 1.90 Å", "C15": "3 H at 1.09 Å and 1 N at 1.46 Å", "H1, H2, H3, H4, H5, H6, H7, H8, H9, H10, H11, H12 and H13": "1 C at 1.08 to 1.09 Å", "O1 and O2": "1 S at 1.44 Å", "N1 and N2": "1 C at 1.29 Å and 1 N at 1.37 Å (C–N–N 112 to 114°)", "N3": "2 C at 1.40 and 1.46 Å (120° apart) and 1 S at 1.67 Å", "S": "2 O at 1.44 Å (119° apart), 1 N at 1.67 Å and 1 C at 1.76 Å", "Br": "1 C at 1.90 Å", "F": "1 C at 1.35 Å"}, "lowest_mixture_of_other_formulas": [{"formula": "C", "share_of_atoms": 0.432}, {"formula": "NH4Br", "space_group": "P-43m", "share_of_atoms": 0.162, "formation_energy_eV_per_atom": -0.6, "structure_is_from": "the Materials Project"}, {"formula": "NH4F", "space_group": "P-43m", "share_of_atoms": 0.162, "formation_energy_eV_per_atom": -0.962, "structure_is_from": "our own calculations"}, {"formula": "(NH4)2SO4", "space_group": "Pna2_1", "share_of_atoms": 0.152, "formation_energy_eV_per_atom": -0.92, "structure_is_from": "the Materials Project"}, {"formula": "(NH4)2S5", "space_group": "P2_1/c", "share_of_atoms": 0.051, "formation_energy_eV_per_atom": -0.3, "structure_is_from": "the Materials Project"}, {"formula": "H2O", "space_group": "R-3", "share_of_atoms": 0.041, "formation_energy_eV_per_atom": -1.067, "structure_is_from": "the Materials Project"}], "energy_above_that_mixture_meV_per_atom": 343}, "measured": ["Measured at an unlisted temperature: a = 7.900 Å, b = 9.007 Å, c = 13.506 Å, α = 104.18°, β = 90.98° and γ = 113.47° (Shafiq et al., Acta Crystallographica E, 2012; COD 2236413). The relaxed volume is 5.5% smaller. In the measured cell, the relaxed fractional coordinates put every atom but H within 0.14 Å of its measured place, and every H within 0.31 Å. A measured place of H is often rough, above all where it was found with X-rays, which hardly see H and put it too near the atom that it is bonded to. One C atom's 2 nearest C in the measured crystal lie at a mean of 1.35 Å, and in the relaxed one the same atoms lie at a mean of 1.38 Å. Either the calculation or the measurement may be at fault, since published coordinates are often much less sure than the cell."], "notes_on_the_results": {"notes": ["DFT reaches this structure both by itself and after a learned potential has taken the relaxation's first steps. No distortion of lower symmetry was looked for, except any that an order of spins or orbitals brings, so the crystal may be unstable against one.", "Its volume ends 5% smaller than in the measured structure from which it began. The calculation leaves out thermal and zero-point expansion.", "The strongest bonds, judged by their lengths, form separate C₁₆H₁₃O₂N₃SBrF groups, and the shortest contact between those is H–O at 2.19 Å. Between atoms other than H it is F–F at 2.90 Å.", "The formation energy is relative to graphite, H₂ molecules, O₂ molecules, N₂ molecules, orthorhombic S₈, solid Br₂ and F₂ molecules.", "The NH₄F in the mixture lies 11 meV per atom below a measured form, which is in space group P6_3mc (COD 2107259).", "No moments survive from a start with parallel spins.", "The band gap is indirect, from the zone-boundary point k = (0, 0.5, −0.5) to the zone-boundary point k = (0.5, 0, 0). The least direct gap lies at a point near k = (0.27, 0.29, 0.06). Here k is in the reciprocal axes of the conventional cell."]}, "run_times": {"relaxation_and_ground_state": ["The learned potential PET-MAD, first guess at the structure, which DFT may not use (74 atoms): 50 s on 4 vCPUs (AMD EPYC).", "r²SCAN+rVV10 single point, 2 runs (74 atoms, spin-polarised): 14 s (18 k-points) and 41 s (12 k-points) on 16 vCPUs.", "r²SCAN+rVV10 relaxation, 4 runs (74 atoms): from 19 s (18 k-points, 2 steps) to 1.7 min (12 k-points, 15 steps) on 16 vCPUs, summing to 3.0 min.", "r²SCAN+rVV10 single point with band energies, 2 runs (74 atoms, 18 k-points): 24 s (bands at 53 k-points) and 25 s (bands at 66 k-points) on 16 vCPUs (AMD EPYC).", "Together these used 79 vCPU-minutes."]}}